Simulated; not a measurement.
{"formula": "K3RhF6", "space_group": "C2/m", "property": "electric field gradients and quadrupole couplings", "method": {"name": "r²SCAN", "program": "dft", "known_error": "In our tests on 74 crystals, 83 quadrupole couplings of various elements lay typically 10% from the measured ones, and within 25% four times in five, though small ones can be far off."}, "notes": ["The gradients are for atoms at rest. Vzz is the tensor's principal value of largest size. A coupling is the size of eQVzz/h, for the isotope's tabulated quadrupole moment Q (Stone, IAEA, INDC(NDS)-0833, 2021). A site's number counts its element's sites in the structure's order.", "The remaining notes are on the crystal's structure and ground state.", "In our tests on compounds of Rh, Ir, Pd, Pt or Au with oxygen or a halogen, the gap in r²SCAN was typically 30 to 50% narrower than HSE06's, which may itself be too wide."], "values": {"sites": {"K1": {"Vzz_1e21_V_per_m2": -1.65, "asymmetry": 0.05, "Vzz_axis": "at 44° to its shortest bond (to F)", "isotope": "39K", "quadrupole_coupling_size_MHz": 2.41, "highest_NQR_line_MHz": 1.2}, "K2": {"Vzz_1e21_V_per_m2": -1.18, "asymmetry": 0.8, "Vzz_axis": "towards a neighbouring F", "isotope": "39K", "quadrupole_coupling_size_MHz": 1.71, "highest_NQR_line_MHz": 0.944}, "Rh": {"Vzz_1e21_V_per_m2": 0.39, "asymmetry": 0.1}, "F1": {"Vzz_1e21_V_per_m2": 13.8, "asymmetry": 0.07}, "F2": {"Vzz_1e21_V_per_m2": 13.5, "asymmetry": 0.05}}}, "structure": {"cell": {"a": 10.421, "b": 6.055, "c": 6.324, "beta": 123.15}, "sites": [["K", "2a", 0, 0, 0], ["K", "4i", 0.2396, 0, 0.7274], ["Rh", "2d", 0, 0.5, 0.5], ["F", "4i", 0.289, 0, 0.19], ["F", "8j", 0.0591, 0.2702, 0.3449]], "relaxed_in": "r²SCAN", "starting_structure": "a calculated one from the Open Quantum Materials Database"}, "ground_state": {"method": "r²SCAN", "program": "dft", "energy_above_hull_meV_per_atom": 18, "magnetic_order": "none"}, "notes_on_the_results": {"notes": ["The remaining notes are on the crystal's structure and ground state.", "The crystal lies 18 meV per atom above another structure of this formula, one built by analogy with a form of K₃RhCl₆, in space group P2_1/c."]}, "run_times": {"this_property": ["r²SCAN single point with electric field gradients (10 atoms, 6×6×6 k-mesh): 29 s on 4 vCPUs (Intel Xeon)."]}}